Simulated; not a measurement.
{"formula": "C28H37N3O9", "space_group": "P1", "property": "electric field gradients and quadrupole couplings", "method": {"name": "r²SCAN+rVV10", "program": "dft", "known_error": "In our tests on 74 crystals, 83 quadrupole couplings of various elements lay typically 10% from the measured ones, and within 25% four times in five, though small ones can be far off."}, "notes": ["The gradients are for atoms at rest. Vzz is the tensor's principal value of largest size. A coupling is the size of eQVzz/h, for the isotope's tabulated quadrupole moment Q (Stone, IAEA, INDC(NDS)-0833, 2021). A site's number counts its element's sites in the structure's order.", "Our tests had no ²H, and no ¹⁴N in a molecule. Where water or a CH₃, NH₃ or NH₄ group turns, a measured coupling is an average, and can be far smaller.", "The remaining notes are on the crystal's structure and ground state.", "In a crystal of molecules, the gap in r²SCAN+rVV10 was typically 35 to 45% narrower than by G₀W₀ in our tests."], "caution": "Some of these results are doubtful; see the notes after them.", "values": {"sites": {"C1": {"Vzz_1e21_V_per_m2": 0.56, "asymmetry": 0.54}, "C2": {"Vzz_1e21_V_per_m2": 2.33, "asymmetry": 0.46}, "C3": {"Vzz_1e21_V_per_m2": 2.33, "asymmetry": 0.25}, "C4": {"Vzz_1e21_V_per_m2": 3.85, "asymmetry": 0.01}, "C5": {"Vzz_1e21_V_per_m2": 2.13, "asymmetry": 0.16}, "C6": {"Vzz_1e21_V_per_m2": 1.87, "asymmetry": 0.44}, "C7": {"Vzz_1e21_V_per_m2": -2.73, "asymmetry": 0.88}, "C8": {"Vzz_1e21_V_per_m2": 1.92, "asymmetry": 0.39}, "C9": {"Vzz_1e21_V_per_m2": -3.57, "asymmetry": 0.31}, "C10": {"Vzz_1e21_V_per_m2": 3.48, "asymmetry": 0.31}, "C11": {"Vzz_1e21_V_per_m2": -0.78, "asymmetry": 0.1}, "C12": {"Vzz_1e21_V_per_m2": 3.61, "asymmetry": 0.16}, "C13": {"Vzz_1e21_V_per_m2": 1.14, "asymmetry": 0.33}, "C14": {"Vzz_1e21_V_per_m2": 2.13, "asymmetry": 0.47}, "C15": {"Vzz_1e21_V_per_m2": 1.82, "asymmetry": 0.75}, "C16": {"Vzz_1e21_V_per_m2": -3.23, "asymmetry": 0.96}, "C17": {"Vzz_1e21_V_per_m2": 0.35, "asymmetry": 0.72}, "C18": {"Vzz_1e21_V_per_m2": 0.7, "asymmetry": 0.19}, "C19": {"Vzz_1e21_V_per_m2": 3.21, "asymmetry": 0.14}, "C20": {"Vzz_1e21_V_per_m2": 5.1, "asymmetry": 0.14}, "C21": {"Vzz_1e21_V_per_m2": 2.46, "asymmetry": 0.18}, "C22": {"Vzz_1e21_V_per_m2": 4.51, "asymmetry": 0.3}, "C23": {"Vzz_1e21_V_per_m2": 2.89, "asymmetry": 0.1}, "C24": {"Vzz_1e21_V_per_m2": -0.75, "asymmetry": 0.87}, "C25": {"Vzz_1e21_V_per_m2": -2.55, "asymmetry": 0.84}, "C26": {"Vzz_1e21_V_per_m2": 2.37, "asymmetry": 0.2}, "C27": {"Vzz_1e21_V_per_m2": 5.35, "asymmetry": 0.24}, "C28": {"Vzz_1e21_V_per_m2": 2.97, "asymmetry": 0.2}, "H1": {"Vzz_1e21_V_per_m2": 2.82, "asymmetry": 0.06, "isotope": "2H", "quadrupole_coupling_size_MHz": 0.195, "highest_NQR_line_MHz": 0.149}, "H2": {"Vzz_1e21_V_per_m2": 2.75, "asymmetry": 0.03, "isotope": "2H", "quadrupole_coupling_size_MHz": 0.19, "highest_NQR_line_MHz": 0.144}, "H3": {"Vzz_1e21_V_per_m2": 2.81, "asymmetry": 0.05, "isotope": "2H", "quadrupole_coupling_size_MHz": 0.194, "highest_NQR_line_MHz": 0.148}, "H4": {"Vzz_1e21_V_per_m2": 2.83, "asymmetry": 0.03, "isotope": "2H", "quadrupole_coupling_size_MHz": 0.196, "highest_NQR_line_MHz": 0.148}, "H5": {"Vzz_1e21_V_per_m2": 2.88, "asymmetry": 0.06, "isotope": "2H", "quadrupole_coupling_size_MHz": 0.199, "highest_NQR_line_MHz": 0.152}, "H6": {"Vzz_1e21_V_per_m2": 2.86, "asymmetry": 0.09, "isotope": "2H", "quadrupole_coupling_size_MHz": 0.198, "highest_NQR_line_MHz": 0.153}, "H7": {"Vzz_1e21_V_per_m2": 2.88, "asymmetry": 0.06, "isotope": "2H", "quadrupole_coupling_size_MHz": 0.199, "highest_NQR_line_MHz": 0.153}, "H8": {"Vzz_1e21_V_per_m2": 2.91, "asymmetry": 0.09, "isotope": "2H", "quadrupole_coupling_size_MHz": 0.201, "highest_NQR_line_MHz": 0.156}, "H9": {"Vzz_1e21_V_per_m2": 3.42, "asymmetry": 0.13, "isotope": "2H", "quadrupole_coupling_size_MHz": 0.237, "highest_NQR_line_MHz": 0.185}, "H10": {"Vzz_1e21_V_per_m2": 2.65, "asymmetry": 0.08, "isotope": "2H", "quadrupole_coupling_size_MHz": 0.183, "highest_NQR_line_MHz": 0.141}, "H11": {"Vzz_1e21_V_per_m2": 2.67, "asymmetry": 0.07, "isotope": "2H", "quadrupole_coupling_size_MHz": 0.185, "highest_NQR_line_MHz": 0.142}, "H12": {"Vzz_1e21_V_per_m2": 2.96, "asymmetry": 0.21, "isotope": "2H", "quadrupole_coupling_size_MHz": 0.204, "highest_NQR_line_MHz": 0.164}, "H13": {"Vzz_1e21_V_per_m2": 2.8, "asymmetry": 0.03, "isotope": "2H", "quadrupole_coupling_size_MHz": 0.194, "highest_NQR_line_MHz": 0.147}, "H14": {"Vzz_1e21_V_per_m2": 2.74, "asymmetry": 0.07, "isotope": "2H", "quadrupole_coupling_size_MHz": 0.189, "highest_NQR_line_MHz": 0.145}, "H15": {"Vzz_1e21_V_per_m2": 2.84, "asymmetry": 0.18, "isotope": "2H", "quadrupole_coupling_size_MHz": 0.196, "highest_NQR_line_MHz": 0.156}, "H16": {"Vzz_1e21_V_per_m2": 2.82, "asymmetry": 0.05, "isotope": "2H", "quadrupole_coupling_size_MHz": 0.195, "highest_NQR_line_MHz": 0.148}, "H17": {"Vzz_1e21_V_per_m2": 3.45, "asymmetry": 0.13, "isotope": "2H", "quadrupole_coupling_size_MHz": 0.238, "highest_NQR_line_MHz": 0.186}, "H18": {"Vzz_1e21_V_per_m2": 2.95, "asymmetry": 0.16, "isotope": "2H", "quadrupole_coupling_size_MHz": 0.204, "highest_NQR_line_MHz": 0.161}, "H19": {"Vzz_1e21_V_per_m2": 2.71, "asymmetry": 0.02, "isotope": "2H", "quadrupole_coupling_size_MHz": 0.187, "highest_NQR_line_MHz": 0.141}, "H20": {"Vzz_1e21_V_per_m2": 2.8, "asymmetry": 0.03, "isotope": "2H", "quadrupole_coupling_size_MHz": 0.194, "highest_NQR_line_MHz": 0.147}, "H21": {"Vzz_1e21_V_per_m2": 2.79, "asymmetry": 0.02, "isotope": "2H", "quadrupole_coupling_size_MHz": 0.193, "highest_NQR_line_MHz": 0.146}, "H22": {"Vzz_1e21_V_per_m2": 2.81, "asymmetry": 0.04, "isotope": "2H", "quadrupole_coupling_size_MHz": 0.194, "highest_NQR_line_MHz": 0.148}, "H23": {"Vzz_1e21_V_per_m2": 2.78, "asymmetry": 0.01, "isotope": "2H", "quadrupole_coupling_size_MHz": 0.192, "highest_NQR_line_MHz": 0.145}, "H24": {"Vzz_1e21_V_per_m2": 2.85, "asymmetry": 0.03, "isotope": "2H", "quadrupole_coupling_size_MHz": 0.197, "highest_NQR_line_MHz": 0.15}, "H25": {"Vzz_1e21_V_per_m2": 2.67, "asymmetry": 0.09, "isotope": "2H", "quadrupole_coupling_size_MHz": 0.185, "highest_NQR_line_MHz": 0.143}, "H26": {"Vzz_1e21_V_per_m2": 2.79, "asymmetry": 0.01, "isotope": "2H", "quadrupole_coupling_size_MHz": 0.193, "highest_NQR_line_MHz": 0.145}, "H27": {"Vzz_1e21_V_per_m2": 2.81, "asymmetry": 0.03, "isotope": "2H", "quadrupole_coupling_size_MHz": 0.194, "highest_NQR_line_MHz": 0.147}, "H28": {"Vzz_1e21_V_per_m2": 2.84, "asymmetry": 0.03, "isotope": "2H", "quadrupole_coupling_size_MHz": 0.196, "highest_NQR_line_MHz": 0.148}, "H29": {"Vzz_1e21_V_per_m2": 3.5, "asymmetry": 0.17, "isotope": "2H", "quadrupole_coupling_size_MHz": 0.242, "highest_NQR_line_MHz": 0.192}, "H30": {"Vzz_1e21_V_per_m2": 2.81, "asymmetry": 0.04, "isotope": "2H", "quadrupole_coupling_size_MHz": 0.194, "highest_NQR_line_MHz": 0.148}, "H31": {"Vzz_1e21_V_per_m2": 3.46, "asymmetry": 0.15, "isotope": "2H", "quadrupole_coupling_size_MHz": 0.239, "highest_NQR_line_MHz": 0.188}, "H32": {"Vzz_1e21_V_per_m2": 2.64, "asymmetry": 0.09, "isotope": "2H", "quadrupole_coupling_size_MHz": 0.183, "highest_NQR_line_MHz": 0.141}, "H33": {"Vzz_1e21_V_per_m2": 3.78, "asymmetry": 0.13, "isotope": "2H", "quadrupole_coupling_size_MHz": 0.261, "highest_NQR_line_MHz": 0.205}, "H34": {"Vzz_1e21_V_per_m2": 2.91, "asymmetry": 0.09, "isotope": "2H", "quadrupole_coupling_size_MHz": 0.201, "highest_NQR_line_MHz": 0.155}, "H35": {"Vzz_1e21_V_per_m2": 2.77, "asymmetry": 0.03, "isotope": "2H", "quadrupole_coupling_size_MHz": 0.191, "highest_NQR_line_MHz": 0.145}, "H36": {"Vzz_1e21_V_per_m2": 2.67, "asymmetry": 0.02, "isotope": "2H", "quadrupole_coupling_size_MHz": 0.184, "highest_NQR_line_MHz": 0.139}, "H37": {"Vzz_1e21_V_per_m2": 2.91, "asymmetry": 0.06, "isotope": "2H", "quadrupole_coupling_size_MHz": 0.201, "highest_NQR_line_MHz": 0.154}, "O1": {"Vzz_1e21_V_per_m2": -17.0, "asymmetry": 0.11, "isotope": "17O", "quadrupole_coupling_size_MHz": 10.5, "highest_NQR_line_MHz": 3.14}, "O2": {"Vzz_1e21_V_per_m2": 13.8, "asymmetry": 0.55, "isotope": "17O", "quadrupole_coupling_size_MHz": 8.52, "highest_NQR_line_MHz": 2.43}, "O3": {"Vzz_1e21_V_per_m2": 15.7, "asymmetry": 0.9, "isotope": "17O", "quadrupole_coupling_size_MHz": 9.69, "highest_NQR_line_MHz": 2.61}, "O4": {"Vzz_1e21_V_per_m2": 15.8, "asymmetry": 0.26, "isotope": "17O", "quadrupole_coupling_size_MHz": 9.78, "highest_NQR_line_MHz": 2.9}, "O5": {"Vzz_1e21_V_per_m2": -13.0, "asymmetry": 0.44, "isotope": "17O", "quadrupole_coupling_size_MHz": 8.02, "highest_NQR_line_MHz": 2.32}, "O6": {"Vzz_1e21_V_per_m2": -16.3, "asymmetry": 0.99, "isotope": "17O", "quadrupole_coupling_size_MHz": 10.1, "highest_NQR_line_MHz": 2.68}, "O7": {"Vzz_1e21_V_per_m2": 16.3, "asymmetry": 0.99, "isotope": "17O", "quadrupole_coupling_size_MHz": 10.1, "highest_NQR_line_MHz": 2.68}, "O8": {"Vzz_1e21_V_per_m2": 15.5, "asymmetry": 0.73, "isotope": "17O", "quadrupole_coupling_size_MHz": 9.58, "highest_NQR_line_MHz": 2.65}, "O9": {"Vzz_1e21_V_per_m2": -12.7, "asymmetry": 0.68, "isotope": "17O", "quadrupole_coupling_size_MHz": 7.84, "highest_NQR_line_MHz": 2.19}, "N1": {"Vzz_1e21_V_per_m2": -9.79, "asymmetry": 0.32, "Vzz_axis": "at 79° to the line to its nearest atom, an H", "isotope": "14N", "quadrupole_coupling_size_MHz": 4.84, "highest_NQR_line_MHz": 4.01}, "N2": {"Vzz_1e21_V_per_m2": -8.47, "asymmetry": 0.28, "Vzz_axis": "at 66° to the line to its nearest atom, an H", "isotope": "14N", "quadrupole_coupling_size_MHz": 4.19, "highest_NQR_line_MHz": 3.43}, "N3": {"Vzz_1e21_V_per_m2": -9.18, "asymmetry": 0.2, "Vzz_axis": "at 88° to the line to its nearest atom, an H", "isotope": "14N", "quadrupole_coupling_size_MHz": 4.54, "highest_NQR_line_MHz": 3.63}}}, "structure": {"cell": {"a": 7.338, "b": 7.738, "c": 11.845, "alpha": 78.87, "beta": 74.18, "gamma": 89.33}, "sites": [["C", "1a", 0, 0, 0], ["C", "1a", 0.0033, 0.3502, 0.3271], ["C", "1a", 0.1231, 0.0067, 0.3334], ["C", "1a", 0.1399, 0.2725, 0.6866], ["C", "1a", 0.1345, 0.3065, 0.2279], ["C", "1a", 0.1737, 0.4309, 0.6057], ["C", "1a", 0.2021, 0.1357, 0.2298], ["C", "1a", 0.2304, 0.1222, 0.6559], ["C", "1a", 0.2989, 0.4392, 0.4923], ["C", "1a", 0.3549, 0.1241, 0.5437], ["C", "1a", 0.3902, 0.2859, 0.4592], ["C", "1a", 0.4219, 0.3801, 0.8478], ["C", "1a", 0.4441, 0.9546, 0.52], ["C", "1a", 0.4602, 0.9543, 0.1384], ["C", "1a", 0.4878, 0.8582, 0.0313], ["C", "1a", 0.5127, 0.3055, 0.3368], ["C", "1a", 0.5817, 0.4079, 0.7328], ["C", "1a", 0.6305, 0.878, 0.7718], ["C", "1a", 0.6641, -0.0019, 0.1431], ["C", "1a", 0.6881, 0.1698, 0.1815], ["C", "1a", 0.7046, 0.8418, 0.9795], ["C", "1a", 0.7753, 0.8493, 0.842], ["C", "1a", 0.7885, 0.0005, 0.0137], ["C", "1a", 0.8238, 0.5871, 0.4324], ["C", "1a", 0.8583, 0.5853, 0.9375], ["C", "1a", 0.9318, 0.2217, 0.4307], ["C", "1a", 0.9468, 0.5353, 0.3217], ["C", "1a", 0.9919, 0.0508, 0.4311], ["H", "1a", 0.0372, 0.8994, 0.0671], ["H", "1a", 0.0506, 0.1281, 0.0076], ["H", "1a", 0.0444, 0.2672, 0.775], ["H", "1a", 0.0768, 0.9751, 0.9121], ["H", "1a", 0.108, 0.55, 0.6292], ["H", "1a", 0.1652, 0.8715, 0.339], ["H", "1a", 0.1854, 0.4066, 0.1476], ["H", "1a", 0.2055, -0.0012, 0.7205], ["H", "1a", 0.2448, 0.701, 0.093], ["H", "1a", 0.3021, 0.4613, 0.8371], ["H", "1a", 0.3678, 0.2425, 0.8705], ["H", "1a", 0.3916, 0.2084, 0.0662], ["H", "1a", 0.3976, 0.9057, 0.4516], ["H", "1a", 0.3972, 0.8602, 0.2206], ["H", "1a", 0.4297, 0.5814, 0.3453], ["H", "1a", 0.4056, 0.8543, 0.602], ["H", "1a", 0.427, 0.6074, 0.1254], ["H", "1a", 0.4377, 0.527, 0.9682], ["H", "1a", 0.4368, 0.9452, 0.9634], ["H", "1a", 0.5332, 0.3663, 0.6624], ["H", "1a", 0.5091, 0.7845, 0.8105], ["H", "1a", 0.5982, -0.0297, 0.4871], ["H", "1a", 0.5815, 1.0122, 0.7682], ["H", "1a", 0.6301, 0.5461, 0.7031], ["H", "1a", 0.6485, 0.2812, 0.1228], ["H", "1a", 0.7022, 0.3305, 0.7463], ["H", "1a", 0.6909, 0.5081, 0.4658], ["H", "1a", 0.6964, 0.8621, 0.6803], ["H", "1a", 0.7529, 0.62, 0.1113], ["H", "1a", 0.7927, 0.7257, 0.4137], ["H", "1a", 0.7942, 0.2552, 0.9426], ["H", "1a", 0.834, 0.1928, 0.1828], ["H", "1a", 0.8343, 0.8335, 0.2156], ["H", "1a", 0.8329, 0.2536, 0.5094], ["H", "1a", 0.8951, 0.5613, 0.5035], ["H", "1a", 0.8885, 0.951, 0.8027], ["H", "1a", 0.9383, -0.0512, 0.5102], ["O", "1a", 0.0023, 0.646, 0.2284], ["O", "1a", 0.3272, 0.5962, 0.417], ["O", "1a", 0.4835, 0.414, 0.946], ["O", "1a", 0.5677, 0.1565, 0.3018], ["O", "1a", 0.5612, 0.451, 0.269], ["O", "1a", 0.6997, 0.8504, 0.225], ["O", "1a", 0.7398, 0.1445, 0.9351], ["O", "1a", 0.8623, 0.6816, 0.8291], ["O", "1a", 0.9273, 0.4406, 0.9496], ["N", "1a", 0.337, 0.1005, 0.1317], ["N", "1a", 0.3862, 0.6882, 0.0586], ["N", "1a", 0.7739, 0.6738, 0.0236]], "relaxed_in": "r²SCAN+rVV10", "starting_structure": "a measured one from the Crystallography Open Database"}, "ground_state": {"method": "r²SCAN+rVV10", "program": "dft", "energy_above_hull_meV_per_atom": 162, "magnetic_order": "none"}, "notes_on_the_results": {"notes": ["By Löwdin's projections, N1's p orbital along the axis of Vzz holds 1.68 electrons, and the two across it 1.22 each on average; N2's p orbital along the axis of Vzz holds 1.70 electrons, and the two across it 1.26 each on average; N3's p orbital along the axis of Vzz holds 1.65 electrons, and the two across it 1.23 each on average. These counts move charge from anions to cations, so they compare only between sites with like neighbours, and to about 0.03 electron. In our tests such counts followed large changes of a gradient, but not always those of about 10%.", "Where the asymmetry is near 1, Vzz's sign and axis say little.", "The remaining notes are on the crystal's structure and ground state.", "Its volume ends 7% smaller than in the measured structure from which it began. The calculation leaves out thermal and zero-point expansion."]}, "run_times": {"this_property": ["r²SCAN+rVV10 single point with electric field gradients (77 atoms, 72 k-points): 59 s on 16 vCPUs (AMD EPYC).", "r²SCAN+rVV10 single point (77 atoms, 72 k-points): 78 s on 16 vCPUs (AMD EPYC).", "Together these used 37 vCPU-minutes."]}}